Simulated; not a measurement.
{"formula": "Y5SbTe4", "space_group": "I4/mmm", "property": "optical response and colour of a metal", "method": {"name": "r²SCAN+rVV10", "program": "dft", "known_error": "In our tests on 21 metals, its reflectance near 633 nm missed the measured one by 4 percentage points in the median, but by 19 to 28 in copper, TiN and AuAl₂, and in an earlier test by 38 in VN."}, "notes": ["The spectrum is that of independent particles, without local fields or spin–orbit coupling. The free electrons' damping isn't calculated, but taken as 0.1 eV. The transitions between bands are smeared by 0.1 eV, and their lifetimes, which would smooth peaks and dips, are left out.", "A reflectance is a flat surface's at normal incidence, and the colour is that of its mirror reflection in daylight. They and ε are means over polarisations. The film is free-standing and has that mean ε, and the sunlight is AM1.5G. The sphere is far smaller than the wavelength, and a value for a range is a mean over photon energy. The dip is the lowest clear local minimum from 390 to 750 nm, and its place is only rough.", "The lowest plasmon is taken as the first energy at which ε₁ rises through zero with an ε₂ under 2, or under 5 if that zero is sharp. The strongest peak of energy loss can lie far higher. Over 8 eV ε₁ often grazes zero, so the plasmon can be many eV wide, and another zero could have counted. Its energy hasn't been tested against measurement."], "values": {"unscreened_plasma_energy_of_free_electrons_eV": 3.82, "least_unscreened_plasma_energy_over_polarisations_eV": 1.99, "polarisation_of_plasmon_and_onset": "across c", "lowest_plasmon_eV": 15.79, "interband_onset_eV": null, "reflectance_percent": {"450 nm": 23, "550 nm": 21, "633 nm": 24, "650 nm": 26}, "permittivity_at_633_nm": {"ε1": 0.8, "ε2": 4.6}, "dip_in_reflectance": {"wavelength_nm": 580, "reflectance_percent": 20}, "interband_ε2": {"0.5 eV": 30, "0.75 eV": 14, "1 eV": 9.1, "1.25 eV": 9.6, "1.5 eV": 8.2, "2 eV": 4.2, "3 eV": 5.2, "5 eV": 8.6}, "colour_CIELAB": {"L*": 53, "a*": 3, "b*": -3, "C*": 4}, "sunlight_absorbed_by_an_opaque_piece_percent": 55, "daylight_through_a_10_nm_film_percent": 65, "width_of_hyperbolic_range_eV": 0.29, "absorption_of_a_small_sphere_in_water_um2_per_um3": {"400 to 700 nm": 16, "700 to 1350 nm": 17}, "mean_interband_ε2_from_800_to_2500_nm": 12}, "structure": {"cell": {"a": 4.305, "c": 31.462}, "sites": [["Y", "2a", 0, 0, 0], ["Y", "4e", 0, 0, 0.2098], ["Y", "4e", 0, 0, 0.4062], ["Sb", "2b", 0, 0, 0.5], ["Te", "4e", 0, 0, 0.1032], ["Te", "4e", 0, 0, 0.307]], "relaxed_in": "r²SCAN+rVV10", "starting_structure": "a calculated one from the Alexandria database"}, "ground_state": {"method": "r²SCAN+rVV10", "program": "dft", "energy_above_hull_meV_per_atom": 22, "magnetic_order": "none"}, "notes_on_the_results": {"notes": ["The free electrons' plasma energy is 3.82 eV (4.5 across c and 2.0 along c). The plasmon is given for light polarised across c, where the crystal conducts best. That polarisation's ε₁ first rises through zero at 1.84 eV, but with an ε₂ of 3.0 that is too damped to count as a plasmon. With such a loss a zero counts only if its width is under a fifth of its energy, and this one's width is 0.61 eV. The lowest zero that is sharp, or has little loss, is the plasmon at 15.79 eV.", "Up to 8 eV, the mean ε₂ of the transitions between bands has a local peak of 10 at 5.4 eV. For light polarised across c, the ε₂ of the transitions between bands is already over 1 at 0.3 eV, the lowest energy that is looked at, so no onset is given. A clear window, in which it stays under 1 just above the plasmon, is looked for only where the plasmon lies under 5 eV.", "At 633 nm, by axis, ε is 1.1 + 2.8i across c and 0.10 + 8.3i along c. Depending on the polarisation, it reflects 16% across c and 39% along c, a contrast of 23 points.", "Between 0.5 and 5 eV, a small sphere of it in water absorbs with its most prominent peak at 1.58 eV, where its cross-section for each volume is 36 μm² per μm³ and ε is −3.1 + 3.3i for the polarisation that absorbs most. The sphere's plasmon needs ε₁ near −3.5 and a small ε₂.", "From 0.78 eV to 1.07 eV the crystal is hyperbolic: ε₁ is negative for one polarisation and positive for another, and in both larger in size than ε₂. The loss matters least at 0.92 eV, where ε is −27 + 13i across c and 16 + 7.8i along c. Its lower end is set by the positive ε₁, and just beyond it ε is 5.0 + 5.4i along c. Its upper end is set by the positive ε₁, and just beyond it ε is 17 + 17i along c."]}, "run_times": {"this_property": ["r²SCAN+rVV10 single point with independent-particle optics (10 atoms, 200 k-points, 175 bands, k·p interpolation between the k-points): 1.8 min on 4 vCPUs (AMD EPYC)."]}}